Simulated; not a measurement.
{"formula": "AlSiP", "space_group": "P3m1", "property": "point defect", "of": {"defect": "interstitial H"}, "method": {"name": "HSE06 supercell at one k-point, with the atoms held where r²SCAN left them after a search in PBEsol, and corrected for its size", "program": "VASP 6.6.1, with our DFT code for the band gap and the permittivities, our DFT code for the step to the valence-band top, and pydefect 0.10.1 for the correction", "known_error": "Hydrogen's levels were 0.09 eV from measured ones on average in eight semiconductors. Any check of this hybrid's levels against measurement, here or in the notes, used r²SCAN's step from the supercell's highest filled level to the valence-band top. None was repeated with the hybrid's own step, which is used here. That step is calculated in our DFT code, and is taken to be the same in VASP."}, "notes": ["Charges from +1 to −1 were calculated, in a supercell of 54 atoms whose images lie 11.6 Å apart. There, at one mean-value k-point, away from Γ, VASP relaxed 15 defect structures with PBEsol, and then, with r²SCAN, the best at each charge that the defect held. A relaxation stops, often at its first step in the second functional, once it is predicted to gain under 4 meV more in the first or 8 meV in the second, and that gain is counted. One that runs out of steps may have up to 50 meV left. The size correction (after Kumagai and Oba) uses a static permittivity of 10.3 to 10.5 by axis.", "Only its likeliest places were calculated, so a lower one may have been missed. Only the nearest neighbours are listed, so longer bonds may be left out.", "The remaining notes are on the crystal's structure and ground state.", "The gap in r²SCAN is typically 20 to 30% too narrow, by our tests."], "structure": {"cell": {"a": 3.865, "c": 9.527}, "sites": [["Al", "1a", 0, 0, 0], ["Al", "1b", "1/3", "2/3", 0.3331], ["Si", "1a", 0, 0, 0.7401], ["Si", "1c", "2/3", "1/3", 0.6586], ["P", "1b", "1/3", "2/3", 0.0863], ["P", "1c", "2/3", "1/3", 0.4181]], "relaxed_in": "r²SCAN", "starting_structure": "a calculated one from the Alexandria database"}, "values": {"host_band_gap_eV": 1.65, "stable_charges": [1, -1], "transition_levels": [{"charges": "+1/-1", "above_valence_band_eV": 1.16, "below_conduction_band_eV": 0.49}]}, "ground_state": {"method": "r²SCAN", "program": "our DFT code", "energy_above_hull_meV_per_atom": 58, "magnetic_order": "none"}, "notes_on_the_results": {"notes": ["VASP then ran HSE06 on two of the defect's structures and on the perfect cell, with the atoms held. Those are the states that were stable in r²SCAN or might become so, and the hybrid hasn't tested any other charge. The valence-band top is the perfect cell's highest level, moved by HSE06's own step from its k-point to the true top, and the gap of 1.7 eV is HSE06's by our DFT code. The step from the perfect cell's highest filled level to the valence-band top is 0.24 eV, by two HSE06 runs in our DFT code on r²SCAN's structures: the perfect supercell at its one k-point, and the crystal's own cell on a k-mesh. Having only one k-point shifts that level, usually downwards through the exact exchange, and counting the step from it cancels that error.", "As the Fermi level rises through the gap, the defect's charge goes from +1 to −1. (+1/−1) lies 1.16 eV above the valence-band top and 0.49 eV below the conduction-band bottom. It takes more than one electron at once (negative U), and there the charge 0 lies 0.45 eV higher by a hydrogen-like estimate.", "Counting from the valence-band top, the study from r²SCAN's energies, in the same gap, has (+1/−1) at 1.20 eV.", "At a charge of +1, it has 1 Si at 1.51 Å and 1 Al at 1.73 Å. At a charge of −1, it has 3 Al at 1.90 to 2.18 Å."]}, "run_times": {"this_property": ["Our DFT code, r²SCAN single point (6 atoms, 72 k-points): 5 s on 4 vCPUs (AMD EPYC).", "Our DFT code, HSE06 single point with band energies (6 atoms, 144 k-points, bands at 1 k-point): 23 s on 16 vCPUs (AMD EPYC).", "Our DFT code, r²SCAN single point with band energies (6 atoms, 144 k-points, bands at 4 k-points): 4 s on 4 vCPUs (AMD EPYC).", "Our DFT code, r²SCAN DFPT Γ-point phonons, permittivity and Born charges with their ground state (6 atoms, 144 k-points, 576-point k-mesh for the density and further k-points of its own for the field's response): 17 s on 16 vCPUs (AMD EPYC).", "pydefect, finite-size charge corrections, 17 runs: 2 to 3 s each on 4 vCPUs (AMD EPYC), summing to 37 s.", "Our DFT code, HSE06 single point of the perfect supercell for the step to the valence-band top (54 atoms, 1 k-point): 24 s on 16 vCPUs (Intel Xeon).", "Our DFT code, HSE06 single point with band edges for the step to the valence-band top (6 atoms, 192 k-points): 21 s on 16 vCPUs (Intel Xeon).", "Its runs, timed or not, include those on the perfect crystal, and the semilocal search for the defect's structures."]}}